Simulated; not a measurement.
{"formula": "Ag6Zn5", "space_group": "C2/m", "property": "orbital make-up of the electronic states", "method": {"name": "r²SCAN, with Löwdin's projections of the states", "program": "our DFT code", "known_error": "In our tests on 61 crystals, our DFT code and VASP agreed within 0.05 eV on a centre and 1 point on a share nine times in ten, but another choice of orbitals often changes a share by 10 to 60% of itself, and typically moves a centre by 0.1 eV, or by 0.3 for an early metal's d and 0.7 for a metal's p."}, "notes": ["Our DFT code projects the states on free atoms' orbitals, made orthogonal by Löwdin's method, and our own script averages over energy, so counts and shares are approximate.", "A shell's centre is the mean energy of the middle 80% of its filled states, over all its element's atoms, and its marks are the means around their 10% and 90% points. Its count includes its share of the bonds, so a formally empty shell has one too.", "In our tests against measurement (in arXiv:1505.05245 and arXiv:2007.11150), r²SCAN put the d states of Zn and Cd 1.6 to 3.2 eV too high.", "Energies are from the Fermi level, and states are counted down to −12 eV, or −17 for Zn 3d. A shell may have gaps between its marks, so its centre is a mean and needn't be a level. Weight in a distant band can pull a mark far out, and the centre too.", "Densities of states are of both spins, and are converged to about 5%, except beside narrow peaks and in dips. Those at the Fermi level are averaged over about 0.1 eV, so beside a steep edge they take in its tail."], "caution": "Some of these results are doubtful; see the notes after them.", "structure": {"cell": {"a": 8.077, "b": 10.376, "c": 4.701, "beta": 115.19}, "sites": [["Ag", "4i", 0.309, 0, 0.8719], ["Ag", "8j", 0.1913, 0.3538, 0.6346], ["Zn", "2a", 0, 0, 0], ["Zn", "4g", 0, 0.2726, 0], ["Zn", "4h", 0, 0.1299, 0.5]], "relaxed_in": "r²SCAN", "starting_structure": "a calculated one from the Alexandria database"}, "values": {"filled_shells": {"Ag 4d": {"electrons_per_atom": 9.9, "centre_eV": -5.19, "lower_mark_eV": -6.5, "upper_mark_eV": -4.0}, "Zn 3d": {"electrons_per_atom": 10.0, "centre_eV": -7.79, "lower_mark_eV": -8.2, "upper_mark_eV": -7.1}}, "states_at_the_fermi_level_per_eV_per_atom": 0.25, "mean_states_per_eV_per_atom_in_ranges_from_the_fermi_level": {"−1.5 to 0 eV": 0.26, "−0.3 to 0 eV": 0.25, "0 to 0.3 eV": 0.26, "0 to 1.5 eV": 0.24}, "shares_at_the_fermi_level_percent": {"Ag 4d": 7, "Zn 3d": 1, "the rest": 92}, "states_at_the_fermi_level_per_eV_per_atom_of_its_element": {"Ag 4d": 0.032, "Zn 3d": 0.005}}, "ground_state": {"method": "r²SCAN", "program": "our DFT code", "energy_above_hull_meV_per_atom": 56, "magnetic_order": "none"}, "notes_on_the_results": {"notes": ["Within 1.5 eV of the Fermi level the density of states, per eV and atom and averaged over about 0.1 eV, is highest (0.29) at −1.40 eV. Within 1.5 eV of the Fermi level it is lowest (0.21) at +1.30 eV.", "The rest of the states lies in shells that aren't named, such as most elements' outer s, or in no orbital, as between the atoms. At the Fermi level it is so large that the named shells are a poor description. Most metals' empty p shells aren't projected on, so their neighbours' counts and shares take in part of that weight."]}, "run_times": {"this_property": ["Our DFT code, r²SCAN single point with density of states (11 atoms, 288 k-points, 1,936-point k-mesh for the density of states): 79 s on 16 vCPUs (Intel Xeon)."]}}